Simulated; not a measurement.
{"formula": "CrFe4", "space_group": "Fmmm", "property": "magnetocrystalline anisotropy and orbital moments", "method": {"name": "r²SCAN with spin–orbit coupling, in the projected form, by second variation, summed by tetrahedra", "program": "dft", "known_error": "On 20 ferromagnetic metals in our tests, given their measured structures and orders, it had the measured easy direction for 16 and the anisotropy constant within a factor of two for 10, but another order can reverse its sign. r²SCAN has no unique form for spins that can tilt. On 60 random magnets with small cells, in the DFT code but with smearing, older PAW data and coarser k-meshes, the spin–orbit part in its multicollinear form, which we trust less, differed from the projected form's by a median of 21%, and had the other sign for 6. In the projected form, second variation came within 10% of self-consistent runs for 56 of the 58 of those that had both."}, "notes": ["The anisotropy field is 2K/M, the magnetic hardness is √(K/μ₀M²), and the bound on the energy product is for a coercivity as large as that field.", "The anisotropy is for 0 K, and includes the dipolar energy. We haven't tested the orbital moments against measurements.", "The remaining notes are on the crystal's structure and ground state.", "r²SCAN puts the magnetic metals Cr, Fe and Co too low in energy beside many of their compounds, so one that has been made can seem unstable, most of all where that element is among its competing phases.", "r²SCAN can give a metal moments that are too large, or that the real one lacks, and can choose the wrong order."], "values": {"anisotropy_constant_MJ_per_m3": 0.058, "anisotropy_energy_meV_per_magnetic_atom": 0.0042, "easy_axis": "a", "hard_axis": "b", "direction_is_clear_of_the_k_point_error": true, "anisotropy_field_T": 0.077, "magnetic_hardness_parameter": 0.14, "bound_on_the_energy_product_kJ_per_m3": 112, "spin_magnetisation_T": 1.9, "orbital_moments_μB": {"spins along a": {"Cr": -0.011, "Fe1": 0.047, "Fe2": 0.045}, "spins along c": {"Cr": 0.003, "Fe1": 0.046, "Fe2": 0.047}}}, "structure": {"cell": {"a": 2.864, "b": 3.996, "c": 20.173}, "sites": [["Cr", "4a", 0, 0, 0], ["Fe", "8i", 0, 0, 0.1999], ["Fe", "8i", 0, 0, 0.4004]], "relaxed_in": "r²SCAN", "starting_structure": "a calculated one from the Materials Project"}, "ground_state": {"method": "r²SCAN", "program": "dft", "energy_above_hull_meV_per_atom": 99, "magnetic_order": "ferrimagnetic"}, "notes_on_the_results": {"notes": ["In the calculated order, spins are opposed in all of the Cr–Fe2 pairs at 2.47 Å and in none of the Fe1–Fe1 pairs at 2.48 Å. An element's sites are numbered as they come in the structure. The real crystal's pattern can be another.", "Spin–orbit coupling is added to the collinear state by second variation. In r²SCAN the spin moments within atomic spheres are Cr −0.63, Fe1 2.76, Fe2 2.59 μB. The magnetic atoms are taken to be those of Cr, Fe1 and Fe2.", "The easiest direction is a. Spins along c cost 0.0042 meV per magnetic atom more, and along b, the hardest, 0.0089. The barrier between the first two is K = 0.058 MJ/m³, to within about 0.023 from the k-points and how they are summed.", "In meV per magnetic atom, the energy along c less that along a is made of −0.036 from spin–orbit coupling in second variation with smearing, −0.002 from removing the smearing and +0.042 from the dipolar fields between the atoms (without a sample's shape). Half the change in each element's spin–orbit energy is Cr +0.004, Fe −0.039. That splits what two elements cause together equally between them, and would add up to the first part if second order were exact.", "Orbital moments are means over a site's atoms, projected on orthogonalised (Löwdin) atomic orbitals, in second variation, and positive where parallel to the atom's spin.", "The dipolar part is summed over the spin density of the run without spin–orbit coupling. It leaves out each atom's field on itself, taking an atom to be all the points that lie nearest to it.", "In its projected form, r²SCAN sees the spin density only along the direction that is being tested, so a tilt of the spins away from that direction has no exchange field.", "The finest k-mesh has 5,400 points. The directions' energies are summed on it by tetrahedra, which have no smearing but converge more slowly with the k-mesh. The density, the spin and orbital moments and the elements' shares have a Gaussian smearing of 0.1 eV. The PAW data and the cutoff, of 561 eV, are the defaults of the DFT code."]}, "run_times": {"this_property": ["r²SCAN single point (5 atoms, 675 k-points, spin-polarised): 14 s on 4 vCPUs (Intel Xeon).", "NumPy and SciPy, dipolar sum over the spin density: 2 s on 4 vCPUs (Intel Xeon).", "r²SCAN single point with force-theorem magnetic anisotropy, continued from the converged state (5 atoms, 675 k-points, 5,400-point k-mesh for the non-self-consistent bands, spin-polarised): 1.7 min on 4 vCPUs (Intel Xeon).", "Together these used 7.9 vCPU-minutes."]}}